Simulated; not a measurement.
{"formula": "ZnNiP2O7", "space_group": "P2_1/c", "property": "magnetic ground state among collinear orders", "method": {"name": "r²SCAN+U (U = 2.4 eV on Ni)", "program": "dft", "known_error": "On oxides and halides with a U in our tests, it told rightly whether a magnet has a net moment or is an antiferromagnet in 158 of 184, missed measured ordered moments by 0.3 μB on average, and gave an order to 10 of 11 that really have none. Its competing phases and elements may have used any of our builds. Put on one zero, their energies agreed within 0.13 meV per atom in nine of ten, but about one magnetic run in fifty ended in another state."}, "notes": ["The moments are spins alone, and a site's is that within a sphere whose radius is about 0.4 of its atom's shortest bond.", "In our tests on oxides of divalent Mn or Ni, the gap in r²SCAN with a U was mostly too narrow, by up to 1.8 eV."], "caution": "Some of these results are doubtful; see the notes after them.", "structure": {"cell": {"a": 6.955, "b": 8.29, "c": 9.008, "beta": 113.64}, "sites": [["Zn", "4e", 0.1956, 0.0559, 0.3187], ["Ni", "4e", 0.2709, 0.075, 0.8911], ["P", "4e", 0.0291, 0.726, 0.9676], ["P", "4e", 0.4403, 0.7297, 0.2589], ["O", "4e", 0.0225, 0.0905, 0.6573], ["O", "4e", 0.0552, 0.6106, 0.4], ["O", "4e", 0.1276, 0.2347, 0.4525], ["O", "4e", 0.2466, 0.6689, 0.1009], ["O", "4e", 0.3812, 0.2392, 0.2989], ["O", "4e", 0.3894, 0.613, 0.8164], ["O", "4e", 0.4786, 0.5921, 0.3802]], "relaxed_in": "r²SCAN+U (U = 2.4 eV on Ni)", "starting_structure": "a calculated one from the Materials Project"}, "values": {"magnetic_order": "antiferromagnetic", "kind_of_order_is_decided_in_this_method": true, "net_moment_μB_per_formula_unit": 0.0, "site_moments_μB": {"Ni": [1.74, -1.74]}, "list_of_orders": [{"order": "the ground state's order (spins opposed in all of the Ni–Ni pairs at 3.25 Å, none at 5.05 Å and none at 5.36 Å)", "energy_meV_per_magnetic_atom": -1.4}, {"order": "spins opposed in all of the Ni–Ni pairs at 3.25 Å, all at 5.05 Å and none at 5.36 Å", "energy_meV_per_magnetic_atom": -1.2}, {"order": "spins opposed in none of the Ni–Ni pairs at 3.25 Å, all at 5.05 Å and all at 5.36 Å", "energy_meV_per_magnetic_atom": -0.9}, {"order": "spins opposed in none of the Ni–Ni pairs at 3.25 Å, none at 5.05 Å and all at 5.36 Å", "energy_meV_per_magnetic_atom": -0.8}, {"order": "parallel spins", "energy_meV_per_magnetic_atom": 0}]}, "ground_state": {"method": "r²SCAN+U", "program": "dft", "energy_above_hull_meV_per_atom": 0}, "notes_on_the_results": {"notes": ["By their coarse meshes of k-points, the list's energies can be several meV off.", "Spins are opposed in all of the Ni–Ni pairs at 3.25 Å. The spins form (100) layers 2.9 to 3.5 Å apart, two up and two down.", "This is the lowest state found from 14 collinear starts. The list's distances and energies, per Ni, are from rougher runs with fewer k-points, on the structure relaxed from parallel spins. With the full k-points, and relaxed only where that promised a gain, this state lies 1.4 meV per Ni below parallel spins. Relaxing this order promised next to no gain, so its structure is the one to which the parallel start relaxed. The list leaves out further states, from −0.7 up."]}}